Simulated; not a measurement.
{"formula": "Ra2Ca2Bi2S", "space_group": "I4/mmm", "property": "refractive index and optical absorption", "method": {"name": "r²SCAN with spin–orbit coupling, by independent particles, with the shift that would give HSE06's gap without the coupling, and without excitons, local fields or phonons", "program": "dft", "known_error": "In our tests it missed 15 measured gaps of compounds of Tl, Pb or Bi by 0.4 eV on average, mostly too low, and eight refractive indices were 4% too high."}, "notes": ["Each transition is smeared by 0.1 eV, which limits how well an onset is placed.", "The remaining notes are on the crystal's structure and ground state.", "Nearly all the compounds of Ra from which the hull is built are copies of like elements' compounds, so a missing competing phase is likelier than usual.", "The ground state's two gaps alone don't show whether spin–orbit coupling has inverted the bands.", "Without spin–orbit coupling, the gap in r²SCAN+rVV10 of a compound of Pb, Bi or Po can be far wider than the real one, as it is in PbTe and Bi₂Te₃.", "With spin–orbit coupling a gap in r²SCAN+rVV10 is usually too narrow, unless the bands are inverted, so it needn't be nearer the real one than the gap without."], "values": {"refractive_index_at_long_wavelengths": 3.23, "electronic_permittivity": 10.4, "refractive_index_at_589_nm": 3.84, "refractive_index_at_589_nm_by_polarisation": {"across c": 3.66, "along c": 4.19}, "birefringence_at_long_wavelengths": 0.249, "birefringence_at_589_nm": 0.53, "abbe_number": null, "onset_of_direct_absorption_at_1_per_μm_eV": 0.57, "onset_above_band_gap_eV": 0.11, "onset_of_direct_absorption_at_10_per_μm_eV": 1.53, "direct_absorption_at_589_nm_per_μm": 28, "efficiency_of_an_ideal_solar_cell_0.5_μm_thick_by_direct_absorption_percent": 11.6}, "structure": {"cell": {"a": 5.306, "c": 18.61}, "sites": [["Ra", "4e", 0, 0, 0.1733], ["Ca", "4c", 0, 0.5, 0], ["Bi", "4e", 0, 0, 0.3762], ["S", "2a", 0, 0, 0]], "relaxed_in": "r²SCAN+rVV10", "starting_structure": "a guess, made by putting other elements into another crystal's structure, with its cell estimated from like compounds, by learned potentials and a fit to DFT's volumes"}, "ground_state": {"method": "r²SCAN+rVV10", "program": "dft", "energy_above_hull_meV_per_atom": 0, "magnetic_order": "none"}, "notes_on_the_results": {"notes": ["Every transition is moved up by 0.16 eV, which without the coupling would make the least direct gap 1.00 eV, as in HSE06. The coupling narrows r²SCAN's least direct gap by 0.54 eV, to 0.30 eV, which the shift makes 0.46 eV. It narrows r²SCAN's band gap by 0.54 eV, and the same change turns the 1.00 eV in HSE06 into 0.46 eV.", "Some polarisation reaches 1 per μm at 0.52 eV, and at 1.01 eV all of them do, a spread of 0.49 eV. By axis, it is first reached at 0.52 eV across c and 1.01 eV along c. In between, the strongest absorption falls back to 1.9 per μm, at 0.78 eV.", "Up to 7 eV, the mean ε₂, smoothed by 0.1 eV, has peaks of 11 at 2.2 eV and 9.5 at 4.0 eV.", "Light of 589 nm lies above the direct gap, so the index there is the real part of a complex one, which we haven't tested and which can change fast with the wavelength. The mean index doesn't rise from 656 nm to 486, where it is 3.66 and 2.97, so it has no Abbe number.", "Sunlight (AM1.5G) offers 66.8 mA/cm² above the band gap of 0.46 eV, of which a film 500 nm thick on a mirror, with no reflection at its front, absorbs 61.2. With only the radiative loss of a perfect absorber with that gap, a film's efficiency would be 11.6%.", "Without the coupling, by the same functional and shift, absorption would reach 1 per μm at 1.06 eV, which is 0.06 eV above its band gap of 1.00 eV; the spread between polarisations would be 0.40 eV; at 589 nm the absorption would be 15 per μm and the index 3.82; a film's efficiency would be 29.6%."]}, "run_times": {"this_property": ["r²SCAN single point, 2 runs (7 atoms): 8 s (36 k-points) and 17 s (147 k-points) on 4 vCPUs (Intel Xeon).", "r²SCAN single point with band energies, 2 runs (7 atoms, 100 k-points): 13 s (bands at 3 k-points) and 19 s (bands at 59 k-points) on 4 vCPUs (Intel Xeon).", "HSE06 single point with band energies (7 atoms, 75 k-points, bands at 2 k-points): 33 s on 16 vCPUs (Intel Xeon).", "r²SCAN+SOC single point with band energies (7 atoms, 75 k-points, with a search for the band edges over many further k-points): 75 s on 16 vCPUs (Intel Xeon).", "r²SCAN+SOC ground state and band symmetries (7 atoms, 6×6×6 k-mesh): 63 s on 16 vCPUs (Intel Xeon).", "r²SCAN+SOC single point with independent-particle optics (7 atoms, 243 k-points, 6,561-point k-mesh for the optics, 130 empty bands): 32 min on 32 vCPUs (Intel Xeon).", "r²SCAN single point with independent-particle optics (7 atoms, 243 k-points, 6,561-point k-mesh for the optics, 65 empty bands): 5.9 min on 16 vCPUs (Intel Xeon).", "r²SCAN single point with independent-particle optics (7 atoms, 147 k-points, 65 empty bands, k·p interpolation between the k-points): 5.0 min on 4 vCPUs (Intel Xeon).", "Together these used 20 vCPU-hours."]}}